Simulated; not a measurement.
{"formula": "Sr2Np2O7", "space_group": "P2_1/m", "property": "electric field gradients and quadrupole couplings", "method": {"name": "r²SCAN+U (U = 1 eV on Np)", "program": "dft", "known_error": "In our tests on 74 crystals, none a known magnet or with a U, 83 quadrupole couplings lay typically 10% from the measured ones, but small ones can be far off, and in four salts with nearly degenerate d orbitals Fe's Mössbauer splittings were mostly 1.6 to 3 times too large."}, "notes": ["The gradients are for atoms at rest. Vzz is the tensor's principal value of largest size. A coupling is the size of eQVzz/h, for the isotope's tabulated quadrupole moment Q (Stone, IAEA, INDC(NDS)-0833, 2021). A site's number counts its element's sites in the structure's order.", "Spin–orbit coupling is left out, which can move the gradients at and beside Np. In our tests it moved some heavy elements' by next to nothing, and Bi's in Bi₂Se₃ by over half.", "The gradients are those of the magnetic state, whose order, uneven filling of the orbitals or slight distortion can give a site a gradient or an asymmetry that the structure's symmetry forbids. Where it makes a site's atoms differ, the largest is given. An NQR line leaves out the hyperfine field of that order, which would split it.", "The remaining notes are on the crystal's structure and ground state.", "The ground state's moments on neptunium are the spins alone, without the orbital moments that spin–orbit coupling brings. The real moments on neptunium, and their order, may be quite different, or they may vanish.", "With spin–orbit coupling a gap in r²SCAN+U is usually too narrow, so it needn't be nearer the real one than the gap without.", "r²SCAN+U can choose the wrong magnetic order, or give one to a crystal that really has none."], "caution": "Some of these results are doubtful; see the notes after them.", "values": {"sites": {"Sr1": {"Vzz_1e21_V_per_m2": 3.01, "asymmetry": 0.46, "isotope": "87Sr", "quadrupole_coupling_size_MHz": 22.2, "highest_NQR_line_MHz": 3.64}, "Sr2": {"Vzz_1e21_V_per_m2": 3.16, "asymmetry": 0.47, "isotope": "87Sr", "quadrupole_coupling_size_MHz": 23.3, "highest_NQR_line_MHz": 3.81}, "Np1": {"Vzz_1e21_V_per_m2": null}, "Np2": {"Vzz_1e21_V_per_m2": null}, "O1": {"Vzz_1e21_V_per_m2": 2.33, "asymmetry": 0.18, "Vzz_axis": "towards a neighbouring Np", "isotope": "17O", "quadrupole_coupling_size_MHz": 1.44, "highest_NQR_line_MHz": 0.429}, "O2": {"Vzz_1e21_V_per_m2": 2.41, "asymmetry": 0.58, "Vzz_axis": "towards a neighbouring Np", "isotope": "17O", "quadrupole_coupling_size_MHz": 1.49, "highest_NQR_line_MHz": 0.424}, "O3": {"Vzz_1e21_V_per_m2": 2.27, "asymmetry": 0.33, "Vzz_axis": "towards a neighbouring Np", "isotope": "17O", "quadrupole_coupling_size_MHz": 1.4, "highest_NQR_line_MHz": 0.412}, "O4": {"Vzz_1e21_V_per_m2": 1.69, "asymmetry": 0.86, "Vzz_axis": "towards a neighbouring Np", "isotope": "17O", "quadrupole_coupling_size_MHz": 1.05, "highest_NQR_line_MHz": 0.283}, "O5": {"Vzz_1e21_V_per_m2": -2.31, "asymmetry": 1.0, "isotope": "17O", "quadrupole_coupling_size_MHz": 1.43, "highest_NQR_line_MHz": 0.379}}}, "structure": {"cell": {"a": 6.57, "b": 7.988, "c": 6.976, "beta": 110.81}, "sites": [["Sr", "2a", 0, 0, 0], ["Sr", "2e", 0.0184, 0.25, 0.4868], ["Np", "2d", 0.5, 0, 0.5], ["Np", "2e", 0.4906, 0.25, 0.9683], ["O", "2e", 0.1744, 0.25, 0.8678], ["O", "2e", 0.4341, 0.25, 0.6039], ["O", "2e", 0.8131, 0.25, 0.0921], ["O", "4f", 0.1758, 0.5225, 0.397], ["O", "4f", 0.4537, 0.0444, 0.1706]], "relaxed_in": "r²SCAN+U (U = 1 eV on Np)", "starting_structure": "a guess, made by putting other elements into another crystal's structure, and relaxing or resizing it with learned potentials"}, "ground_state": {"method": "r²SCAN+U", "program": "dft", "energy_above_hull_meV_per_atom": 0, "magnetic_order": "ferrimagnetic"}, "notes_on_the_results": {"notes": ["In 10²¹ V/m², Vzz comes out as −51.8 (asymmetry 0.91) at Np1 and −8.74 (asymmetry 0.40) at Np2. That isn't given as a value, since the f shell may be partly filled, and this calculation can't be relied on for which of its orbitals are filled.", "By Löwdin's projections, O1's p orbital along the axis of Vzz holds 1.49 electrons, and the two across it 1.62 each on average; O2's p orbital along the axis of Vzz holds 1.59 electrons, and the two across it 1.63 each on average; O5's p orbital along the axis of Vzz holds 1.68 electrons, and the two across it 1.58 each on average. These counts move charge from anions to cations, so they compare only between sites with like neighbours, and to about 0.03 electron. In our tests an imbalance of under 0.2 electron followed the gradient poorly.", "Where the asymmetry is near 1, Vzz's sign and axis say little.", "The remaining notes are on the crystal's structure and ground state.", "The electrons with a U may settle in several states, and this is the lowest that a search found in this cell."]}, "run_times": {"this_property": ["r²SCAN+U single point with electric field gradients (22 atoms, 120 k-points, spin-polarised): 2.1 min on 16 vCPUs (Intel Xeon).", "r²SCAN+U single point (22 atoms, 120 k-points, spin-polarised): 2.9 min on 16 vCPUs (Intel Xeon).", "Together these used 79 vCPU-minutes."]}}